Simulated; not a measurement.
{"property": "core-level binding energies and their shifts (XPS)", "surface": "fluorinated monoclinic HfO₂(001), with 7.6 bridging F per nm²", "species": "SiCl4 (silicon tetrachloride), after a reaction on the surface. It is split into Cl3Si (bonded to the surface's Hf and O) and Cl (bonded to the surface's Hf). Within the adsorbate 1 Si–Cl bond opened.", "structure_from": "r²SCAN+rVV10 in our DFT code relaxed it, after a search with a learned potential. That search was for the whole adsorbate and met this product on the way, so other products may lie lower, and the barrier to it wasn't calculated. In that functional it lies at -1.68 eV from the clean slab and the free adsorbate.", "series": ["Core levels of the products of the adsorption of the methylchlorosilanes on fluorinated monoclinic HfO₂(001), with 7.6 bridging F per nm², changing the number of Cl", "Core levels of the products of the adsorption of the compounds SiX4 on fluorinated monoclinic HfO₂(001), with 7.6 bridging F per nm², changing the ligands", "Core levels of the products of the adsorption of the compounds MCl4 on fluorinated monoclinic HfO₂(001), with 7.6 bridging F per nm², changing the central atom M", "Core levels of the products of the adsorption of SiCl4 on monoclinic HfO₂(001), changing how the surface is ended"], "slab": "The slab was cut from the bulk crystal, with 4 trilayers, of which the lowest is held. Water was split on it, at places that were sought with the learned potential PET-MAD and ranked in r²SCAN+rVV10, and each OH was then replaced by F. Its back has the same ending, which is held too. Here its cell has 16 F, 56 O, 32 Hf, Si and 4 Cl in all, on 1.06 nm², which makes 0.95 of the added species per nm². A form in which half of the F have changed places with O is lower by about 0.01 eV for each F. The clean face is metastable, as a rearranged form of a slab of 104 atoms lies about 0.2 eV lower in r²SCAN+rVV10.", "definition": "A binding energy is the energy that takes one electron out of that atom's core shell, with the other electrons relaxed and the nuclei held, as in the main line of an X-ray photoelectron spectrum (XPS). It counts from the clean face's vacuum level, with the substrate's own lines held where they are on the clean face, as spectra are aligned in practice. A measured spectrum counts from the sample's Fermi level, and so lies several eV lower, so it's the distances between the lines here, the substrate's included, that compare with one. A shift is this line less the other, so that a positive one is a higher binding energy. Its initial-state part is the change in the depth of the shell's Kohn–Sham level without a hole, and its final-state part is the rest, which is negative where the hole is better screened. Satellites, multiplets and vibrations are left out.", "method": "Plane-wave PAW DFT in VASP 6.6.1, in r²SCAN, HSE06 and PBEsol, all on that one structure, with a cutoff of 450 eV, real-space projectors, Gaussian smearing of 0.05 eV, the Γ point, and the Coulomb kernel cut off across the vacuum. The PAW files are F, O, Hf_sv_GW, Si_GW and Cl_GW. Each energy is the difference of two self-consistent total energies, with and without the hole (ΔSCF). The hole is spherical and has no spin, and the rest of the core is frozen. The runs have no spin. The electron leaves the slab. Our own classical correction turns the thin slab, with a hole in every cell, into a thick solid with one hole. It treats the hole as a charge in a layered dielectric (after Komsa and Pasquarello, Phys. Rev. Lett. 110, 095505, 2013), whose permittivity is the slab's own answer to a field in r²SCAN. With a hole the bands' fillings are held, with few or no empty bands, so VASP's warnings of too few bands and of their order are expected. The energy is minimised until a step gains under 3 meV, or for at most 16 steps (twice, if those still gain over 30), in PBEsol from the ground state's orbitals, and then in each other functional from the last one's. That aims at the state which grows out of the ground state, though where the hole pulls an empty level down, electrons can drift into it. Charges are Bader's, from critic2, and count the hole's own. They're only a rough guide to a shift, since a hole makes its atom's basin swell, and the border between two atoms of one element moves easily. So a species' gain of Bader electrons overstates what the hole draws from the slab, most of all where its atom is bonded to the surface. A bond here is a distance within about 0.4 Å of the sum of two covalent radii.", "scale": "The calculation gives only differences, so each functional is made to match one measured line of each element, which no shift depends on: Si 2p3/2 at 107.1 eV in SiH4 gas (our estimate from the 107.3 eV that Ozaki et al., 2016 give for Si 2p, which we take for the doublet's centre); Cl 2p3/2 at 207.39 eV in HCl gas (as given by Beach, 1985); Hf 4f7/2 at 14.2 eV from the Fermi level in hafnium (as given by the X-Ray Data Booklet), with HSE06 made to match r²SCAN on HfCl4 gas instead; O 1s at 539.9 eV in H2O gas (as given by Ozaki et al., 2016). ", "known_errors": "Our lab check was on OH, water and small molecules on oxides, half of them on TiO₂. r²SCAN missed 14 measured shifts between two lines of one element in one sample by 0.30 eV on average, or 11% of their mean size (HSE06 by 0.31 eV and PBEsol by 0.29 eV), and by 1.1 at most, and had the right sign in 14 of the 14 of 0.2 eV or more. It missed 4 distances between lines of unlike elements by 0.34 eV on average, or 0.16% (HSE06 by 0.26 eV and PBEsol by 0.53 eV), and by 0.5 at most. That met our own marks. It had no case like this one, with such a species on this sort of substrate, so these values' errors may be larger. A transition metal's own line in a compound is less sure: r²SCAN missed 6 measured shifts of Ti, Cr, Fe and Co between gases by 0.45 eV on average, or 18% (HSE06 by 0.30 eV). The scale of Hf is set in a metallic crystal, and carries over to other materials less well. On such scales r²SCAN's binding energies of gases were off from measurements by -0.1 to +0.1 eV for Sn, -1.2 to -0.3 eV for Ti, -1.1 to -0.3 eV for Cr, +0.3 to +0.4 eV for Fe and +0.2 to +0.9 eV for Co (at most 0.3%), and no other element was tested. A distance between such a line and another element's has that error too, and shifts between like compounds should be surer. On the molecules by which we chose the PAW files, r²SCAN's shifts differed on average from those of all-electron PySCF, whose whole core relaxes, by 0.18 eV for Si (7%; 6 molecules; 0.11 eV in the final-state part alone), 0.09 eV for Cl (3%; 7 molecules; 0.03 eV in the final-state part alone), 0.04 eV for Hf (2%; 3 molecules; 0.25 eV in the final-state part alone) and 0.03 eV for O (2%; 8 molecules; 0.05 eV in the final-state part alone). In tests on a few insulators and semiconductors, a line moved by 0.03 eV on average and 0.16 at most with the holes twice as far apart, at the same coverage (21 holes, in PBEsol); by 0.03 eV on average and 0.10 at most with a thicker slab (9 holes, in PBEsol); by 0.01 eV on average and 0.08 at most with a finer k-mesh (15 holes, in PBEsol); by 0.03 eV on average and 0.13 at most with a cutoff of 600 eV and exact projectors (9 holes, in r²SCAN). Between our thin slabs of one compound, the distance of the substrate's own lines from each other varies by up to about 0.4 eV (0.7 in SrTiO₃). No shift of a surface species from a free molecule was checked against measurements, and such a one also has the error of the face's vacuum level. The lines are for this coverage, and include the field of the species in the other cells. In three PBEsol tests outside metals, a quarter of the coverage moved a line by 0.14 to 0.37 eV, or 14 to 27% of the species' change to the vacuum level. A line also depends on its structure: bonds 0.02 Å shorter moved one molecule's Hf 4f by 0.22 eV.", "substrate": {"about": "Its own lines are of a hole on one atom near the clean slab's middle, which is only 5 Å under its outermost atoms, moved by their initial-state shifts to the mean of that element's atoms there.", "binding_energy_eV": {"Hf 4f7/2": {"r²SCAN": 22.56, "HSE06": 22.59, "PBEsol": 22.15}, "O 1s": {"r²SCAN": 536.44, "HSE06": 536.48, "PBEsol": 536.52}}, "standard_deviation_of_those_atoms'_levels_in_r²SCAN_eV": {"Hf": 0.04, "O": 0.17}, "electronic_permittivity_in_the_slab's_middle_in_r²SCAN": 4.3, "change_of_the_vacuum_level_from_the_clean_face's_in_r²SCAN_eV": 0.17}, "lines": [{"line": "Si 2p3/2", "atom": "Si1", "which_is": "Si in Cl3Si, bonded to 3 Cl, and to O of the surface", "atoms_like_it_with_itself": 1, "bond_lengths_ang": {"Cl": [2.01, 2.01, 2.09], "surface O": [1.64]}, "height_over_the_clean_face's_outermost_heavy_atom_ang": 1.5, "binding_energy_eV": {"r²SCAN": 109.16, "HSE06": 109.29, "PBEsol": 108.9}, "shifts": [{"from": "free SiCl4's Si bonded to 4 Cl", "eV": {"r²SCAN": -1.04, "HSE06": -0.99, "PBEsol": -1.08}, "initial-state_part_in_r²SCAN_eV": 0.02, "final-state_part_in_r²SCAN_eV": -1.06}], "in_r²SCAN": {"bader_charge_without_and_with_the_hole_e": [2.98, 2.59], "species'_gain_of_bader_electrons_with_the_hole": 0.3, "correction_for_the_hole's_images_already_included_eV": 3.4}}, {"line": "Cl 2p3/2", "atom": "Cl2", "which_is": "Cl, bonded to Hf of the surface", "atoms_like_it_with_itself": 1, "bond_lengths_ang": {"surface Hf": [2.42]}, "height_over_the_clean_face's_outermost_heavy_atom_ang": 1.2, "binding_energy_eV": {"r²SCAN": 203.65, "HSE06": 203.68, "PBEsol": 203.69}, "shifts": [{"from": "free SiCl4's Cl bonded to Si", "eV": {"r²SCAN": -3.06, "HSE06": -3.04, "PBEsol": -3.0}, "initial-state_part_in_r²SCAN_eV": -1.53, "final-state_part_in_r²SCAN_eV": -1.53}], "in_r²SCAN": {"bader_charge_without_and_with_the_hole_e": [-0.64, 0.07], "species'_gain_of_bader_electrons_with_the_hole": 0.24, "correction_for_the_hole's_images_already_included_eV": 3.24}}, {"line": "Cl 2p3/2", "atom": "Cl3", "which_is": "Cl in Cl3Si, bonded to Si, and to Hf of the surface", "atoms_like_it_with_itself": 1, "bond_lengths_ang": {"Si": [2.09], "surface Hf": [2.81]}, "height_over_the_clean_face's_outermost_heavy_atom_ang": 1.4, "binding_energy_eV": {"r²SCAN": 205.82, "HSE06": 205.86, "PBEsol": 205.76}, "shifts": [{"from": "free SiCl4's Cl bonded to Si", "eV": {"r²SCAN": -0.9, "HSE06": -0.86, "PBEsol": -0.94}, "initial-state_part_in_r²SCAN_eV": 0.43, "final-state_part_in_r²SCAN_eV": -1.33}], "in_r²SCAN": {"bader_charge_without_and_with_the_hole_e": [-0.72, 0.01], "species'_gain_of_bader_electrons_with_the_hole": 0.16, "correction_for_the_hole's_images_already_included_eV": 3.32}}, {"line": "Cl 2p3/2", "atom": "Cl4", "which_is": "Cl in Cl3Si, bonded to Si", "atoms_like_it_with_itself": 2, "bond_lengths_ang": {"Si": [2.01]}, "height_over_the_clean_face's_outermost_heavy_atom_ang": 2.6, "binding_energy_eV": {"r²SCAN": 205.62, "HSE06": 205.66, "PBEsol": 205.57}, "shifts": [{"from": "free SiCl4's Cl bonded to Si", "eV": {"r²SCAN": -1.1, "HSE06": -1.06, "PBEsol": -1.13}, "initial-state_part_in_r²SCAN_eV": -0.06, "final-state_part_in_r²SCAN_eV": -1.04}], "in_r²SCAN": {"bader_charge_without_and_with_the_hole_e": [-0.71, 0.04], "species'_gain_of_bader_electrons_with_the_hole": 0.15, "correction_for_the_hole's_images_already_included_eV": 3.5}}, {"line": "Hf 4f7/2", "atom": "Hf5", "which_is": "surface Hf bonded to 4 O and 2 F, and to Cl of the species", "atoms_like_it_with_itself": 1, "bond_lengths_ang": {"O": [1.92, 2.05, 2.11, 2.23], "F": [2.09, 2.16], "species Cl": [2.81]}, "height_over_the_clean_face's_outermost_heavy_atom_ang": -1.1, "binding_energy_eV": {"r²SCAN": 22.66, "HSE06": 22.7, "PBEsol": 22.25}, "shifts": [{"from": "the substrate's own line", "eV": {"r²SCAN": 0.1, "HSE06": 0.11, "PBEsol": 0.1}, "initial-state_part_in_r²SCAN_eV": -0.13, "final-state_part_in_r²SCAN_eV": 0.23}], "in_r²SCAN": {"bader_charge_without_and_with_the_hole_e": [2.64, 2.8], "correction_for_the_hole's_images_already_included_eV": 2.98}}, {"line": "Hf 4f7/2", "atom": "Hf6", "which_is": "surface Hf bonded to 4 O and 2 F, and to Cl of the species", "atoms_like_it_with_itself": 1, "bond_lengths_ang": {"O": [2.03, 2.18, 2.21, 2.3], "F": [2.07, 2.09], "species Cl": [2.42]}, "height_over_the_clean_face's_outermost_heavy_atom_ang": -0.9, "binding_energy_eV": {"r²SCAN": 23.18, "HSE06": 23.25, "PBEsol": 22.71}, "shifts": [{"from": "the substrate's own line", "eV": {"r²SCAN": 0.62, "HSE06": 0.66, "PBEsol": 0.57}, "initial-state_part_in_r²SCAN_eV": 0.45, "final-state_part_in_r²SCAN_eV": 0.17}], "in_r²SCAN": {"bader_charge_without_and_with_the_hole_e": [2.67, 2.8], "correction_for_the_hole's_images_already_included_eV": 3.05}}, {"line": "O 1s", "atom": "O7", "which_is": "surface O bonded to 2 Hf, and to Si of the species", "atoms_like_it_with_itself": 1, "bond_lengths_ang": {"Hf": [2.18, 2.18], "species Si": [1.64]}, "height_over_the_clean_face's_outermost_heavy_atom_ang": 0.0, "binding_energy_eV": {"r²SCAN": 537.65, "HSE06": 537.69, "PBEsol": 537.64}, "shifts": [{"from": "the substrate's own line", "eV": {"r²SCAN": 1.21, "HSE06": 1.21, "PBEsol": 1.12}, "initial-state_part_in_r²SCAN_eV": 0.6, "final-state_part_in_r²SCAN_eV": 0.61}], "in_r²SCAN": {"bader_charge_without_and_with_the_hole_e": [-1.49, -0.88], "correction_for_the_hole's_images_already_included_eV": 3.17}}], "agreement_of_the_functionals": {"shifts_whose_sign_they_agree_on": 7, "shifts_whose_sign_they_disagree_on": 0, "their_mean_span": "0.07 eV, or 6% of the shifts' mean size"}, "clean_face's_top_atoms'_binding_energies_in_r²SCAN_eV": ["Hf bonded to 4 O and 2 F, 1.1 Å deep: 22.73", "O bonded to 2 Hf, 0.2 Å deep: 535.68", "Hf bonded to 5 O and 2 F, 1.4 Å deep: 22.87", "O bonded to 3 Hf, 1.7 Å deep: 536.38", "O bonded to 4 Hf, 2.5 Å deep: 536.84"], "structure": {"about": "In Å, with z along the outward normal. The atoms with lines are numbered, and the rest of the species and the slab's nearest atoms follow.", "cell_ang": [[10.179, 0.0, 0.0], [0.0, 10.368, 0.0], [0.0, 0.0, 24.0]], "atoms": ["Si1 0.00 0.00 0.00", "Cl2 3.09 -0.30 -0.30", "Cl3 -2.08 0.11 -0.18", "Cl4 0.29 -1.67 1.08", "Hf5 -2.99 -0.96 -2.61", "Hf6 2.20 -0.95 -2.45", "O7 0.48 0.07 -1.57", "Cl 0.48 1.62 1.09", "O -4.37 0.12 -1.82", "O 3.39 0.45 -3.32", "O -1.69 0.45 -3.33", "F 3.79 -2.26 -2.34", "F 1.14 -2.51 -1.54", "F -3.95 -2.48 -1.54", "O -3.50 -2.47 -4.00", "F -1.29 -2.22 -2.22", "Hf -0.02 1.58 -3.06", "O 1.61 -2.44 -3.97", "O -4.01 0.06 -4.32", "O 1.04 0.08 -4.15", "F 1.18 2.59 -1.67", "Hf -5.07 1.54 -2.94", "Hf -4.99 -3.69 -2.95", "Hf -2.46 1.15 -5.23", "F -3.93 2.69 -1.57", "Hf 0.08 -3.67 -2.94", "Hf -4.64 -1.47 -5.64", "Hf 2.66 1.15 -5.20", "F -1.30 3.00 -2.17"]}, "run_times": ["the ground state of a slab in VASP, in PBEsol and then r²SCAN and then HSE06, with its answer to a field (109 atoms): 1,892 s on 16 vCPUs (AMD EPYC).", "a core hole of a slab in VASP, in PBEsol and then r²SCAN and then HSE06, 7 runs (109 atoms): 1,209 to 2,110 s each on 16 vCPUs (AMD EPYC, Intel Xeon)."]}